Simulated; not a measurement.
{"formula": "SrPtAl11", "space_group": "C2/m", "property": "electric field gradients and quadrupole couplings", "method": {"name": "r²SCAN", "program": "dft", "known_error": "These runs use's own PAW data, which differ from the ground state's."}, "notes": ["The gradients are for atoms at rest. Vzz is the tensor's principal value of largest size. A coupling is the size of eQVzz/h, for the isotope's tabulated quadrupole moment Q (Stone, IAEA, INDC(NDS)-0833, 2021). A site's number counts its element's sites in the structure's order.", "Spin–orbit coupling is left out, which can move the gradients at and beside Pt. In our tests it moved some heavy elements' by next to nothing, and Bi's in Bi₂Se₃ by over half.", "We haven't compared a gradient at Pt with measurement, so the known error doesn't cover it."], "caution": "Some of these results are doubtful; see the notes after them.", "structure": {"cell": {"a": 5.208, "b": 12.859, "c": 7.242, "beta": 109.73}, "sites": [["Sr", "2a", 0, 0, 0], ["Pt", "2d", 0, 0.5, 0.5], ["Al", "2c", 0, 0, 0.5], ["Al", "4e", 0.25, 0.25, 0], ["Al", "8j", 0.1116, 0.3883, 0.2324], ["Al", "8j", 0.172, 0.1775, 0.3569]], "relaxed_in": "r²SCAN", "starting_structure": "a calculated one from the Alexandria database"}, "values": {"sites": {"Sr": {"Vzz_1e21_V_per_m2": -1.56, "asymmetry": 0.72, "isotope": "87Sr", "quadrupole_coupling_size_MHz": 11.5, "highest_NQR_line_MHz": 1.83}, "Pt": {"Vzz_1e21_V_per_m2": 2.47, "asymmetry": 0.94, "Vzz_axis": "at 52° to its shortest bond (to Al)"}, "Al1": {"Vzz_1e21_V_per_m2": -1.32, "asymmetry": 0.72, "isotope": "27Al", "quadrupole_coupling_size_MHz": 4.69, "highest_NQR_line_MHz": 1.3}, "Al2": {"Vzz_1e21_V_per_m2": 1.03, "asymmetry": 0.86, "isotope": "27Al", "quadrupole_coupling_size_MHz": 3.66, "highest_NQR_line_MHz": 0.99}, "Al3": {"Vzz_1e21_V_per_m2": 1.78, "asymmetry": 0.3, "isotope": "27Al", "quadrupole_coupling_size_MHz": 6.31, "highest_NQR_line_MHz": 1.86}, "Al4": {"Vzz_1e21_V_per_m2": 1.07, "asymmetry": 0.86, "isotope": "27Al", "quadrupole_coupling_size_MHz": 3.81, "highest_NQR_line_MHz": 1.03}}}, "ground_state": {"method": "r²SCAN", "program": "dft", "energy_above_hull_meV_per_atom": 78, "magnetic_order": "none"}, "notes_on_the_results": {"notes": ["At Pt, a coarser mesh of k-points changes the gradient by 23%.", "By Löwdin's projections in the DFT code, Pt's d orbitals hold 9.00 electrons, and dxy + dx²−y² − (dxz + dyz)/2 − dz² is −0.07, with z along the axis of Vzz. These counts move charge from anions to cations, so they compare only between sites with like neighbours, and to about 0.03 electron. A positive imbalance makes Vzz more positive, but uneven p orbitals, which aren't counted, often outweigh it.", "The gradient at Pt is what is left of large parts that cancel.", "At Sr, Al1, Al2, Al3 and Al4, a coarser mesh of k-points may change the gradient by up to a quarter, or by 0.04 × 10²¹ V/m² where it is small.", "Where the asymmetry is near 1, Vzz's sign and axis say little."]}, "run_times": {"this_property": ["r²SCAN single point with electric field gradients (13 atoms, 900 k-points): 77 s on 4 vCPUs (Intel Xeon).", "r²SCAN single point with electric field gradients on a coarser k-mesh as a check (13 atoms, 384 k-points): 40 s on 4 vCPUs (Intel Xeon).", "r²SCAN single point (13 atoms, 384 k-points): 10 s on 16 vCPUs (AMD EPYC).", "Together these used 10 vCPU-minutes."]}}